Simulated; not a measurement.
{"formula": "LiTiPdGa", "space_group": "F-43m", "property": "spin–orbit splittings at the band edges", "method": {"name": "r²SCAN with spin–orbit coupling", "program": "dft", "known_error": "In our tests on 11 semiconductors with no atom heavier than tellurium, r²SCAN's split-off energies were typically 5% under the measured ones (in Carrier and Wei, arXiv:cond-mat/0403409), while its gaps are usually too narrow, and its spin splittings have had only one test against measurement (Sakano et al., arXiv:1205.3005)."}, "notes": ["The bands, and so the gap, were made self-consistent with spin–orbit coupling, with no atom moved.", "Coordinates of k are in the reciprocal axes of the conventional cell.", "The remaining notes are on the crystal's structure and ground state.", "In an intermetallic compound, boride, carbide or silicide of a transition metal, the gap in r²SCAN can be too wide as well as too narrow."], "structure": {"cell": {"a": 6.092}, "sites": [["Li", "4a", 0, 0, 0], ["Ti", "4c", 0.25, 0.25, 0.25], ["Pd", "4b", 0.5, 0.5, 0.5], ["Ga", "4d", 0.75, 0.75, 0.75]], "relaxed_in": "r²SCAN", "starting_structure": "a calculated one from the Open Quantum Materials Database"}, "values": {"r²SCAN_gap_without_the_coupling_eV": 0.91, "r²SCAN_gap_with_the_coupling_eV": 0.91, "valence_top_at": "near k = (0.31, 0.31, 0)", "conduction_bottom_at": "X", "valence_spin_splitting_meV": 11, "conduction_spin_splitting_meV": 0, "conduction_spin_splitting_coefficient_α_eV_Å": 0.07}, "ground_state": {"method": "r²SCAN", "program": "dft", "energy_above_hull_meV_per_atom": 0, "magnetic_order": "none"}, "notes_on_the_results": {"notes": ["Without the coupling, neither edge is a threefold level that lies clear of the other bands, so no split-off energy is given.", "Spins at the valence edge: the band's two branches lie 11 meV apart. The edge is a valley away from the k-points at which time reversal makes them meet, so it has no linear coefficient.", "Spins at the conduction edge: the band's two branches lie within 1 meV of each other. Near X they part by 2αk, with a linear coefficient α of 0.07 eV Å across [1 0 0] and next to nothing along it. The spins turn the opposite way to k as k goes round the point, in Dresselhaus's pattern. Their component along any one axis makes up at most 50% of their squared length, with each direction of k weighted by its splitting squared. The points that are equivalent to it, or nearly, have other axes, and over them all the share is 33%. Rashba's pattern makes up 0% of the spins' squared length, with the same weights."]}, "run_times": {"this_property": ["r²SCAN+SOC single point with band energies (4 atoms, 7×7×7 k-mesh, with a search for the band edges over many further k-points): 17 s on 4 vCPUs (Intel Xeon)."]}}